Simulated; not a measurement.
{"formula": "Tl3ErSc2Te6", "space_group": "C2/m", "property": "band gap", "method": {"name": "HSE06, without phonons or spin–orbit coupling", "program": "our DFT code", "known_error": "We have no test on a narrow gap among heavy atoms with 4f electrons in the core, and in our tests on 56 compounds of Tl, Pb or Bi, HSE06 without spin–orbit coupling missed the measured gap by 0.5 eV on average, and was usually too wide."}, "notes": ["Spin–orbit coupling, which is left out, may narrow or close this gap.", "In our tests on 202 insulators with thallium, it took 0.15 eV off the gap in the median, and up to 1.0.", "HSE06's band edges were sought on its k-mesh, at points where the ground state's bands lie at or near their edges, and where its own levels pointed to a narrower gap. So a place that symmetry doesn't fix is usually taken from those bands, and is only rough.", "Real 4f levels can lie within the gap, and absorb light below it.", "The gap with spin–orbit coupling isn't calculated, since our PAW files with 4f electrons in the core are only scalar-relativistic.", "Coordinates of k are in the reciprocal axes of the conventional cell.", "The remaining notes are on the crystal's structure and ground state.", "Er is calculated as trivalent, with its 4f electrons held in the core, so their moment and levels are left out. Its PAW file is pslibrary's, regenerated with an added f projector that was set by agreement with VASP."], "caution": "The crystal's structure or ground state is in some doubt; see the notes after the results.", "values": {"band_gap_eV": 0.67, "gap_type": "indirect", "valence_top_at": "zone-boundary point k = (0, 0, 0.5)", "conduction_bottom_at": "near k = (0.49, 0.5, −0.2)", "least_direct_gap_eV": 1.16, "least_direct_gap_at": "zone-boundary point k = (0, 0, 0.5)", "band_gap_with_spin_orbit_eV": null}, "structure": {"cell": {"a": 7.407, "b": 12.82, "c": 8.429, "beta": 107.01}, "sites": [["Tl", "2a", 0, 0, 0], ["Tl", "4g", 0, 0.3374, 0], ["Er", "2d", 0, 0.5, 0.5], ["Sc", "4h", 0, 0.1672, 0.5], ["Te", "4i", 0.2255, 0, 0.7051], ["Te", "8j", 0.2407, 0.3287, 0.7085]], "relaxed_in": "r²SCAN+rVV10", "starting_structure": "a calculated one from the Alexandria database"}, "ground_state": {"method": "r²SCAN+rVV10", "program": "our DFT code", "energy_above_hull_meV_per_atom": 3, "band_gap_eV": 0.34, "magnetic_order_without_4f_moments": "none"}, "notes_on_the_results": {"notes": ["The remaining notes are on the crystal's structure and ground state.", "A further run in VASP shows that spin–orbit coupling may open, close or invert a gap in the ground state."]}, "run_times": {"this_property": ["Our DFT code, HSE06 single point with band energies (12 atoms, 45 k-points, bands at 8 k-points): 5.9 min on 16 vCPUs (Intel Xeon)."]}}